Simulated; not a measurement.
{"formula": "Y3IrCu3", "space_group": "C2/m", "property": "optical response and colour of a metal", "method": {"name": "r²SCAN", "program": "dft", "known_error": "In our tests on 21 metals, its reflectance near 633 nm missed the measured one by 4 percentage points in the median, but by 19 to 28 in copper, TiN and AuAl₂, and in an earlier test by 38 in VN."}, "notes": ["The spectrum is that of independent particles, without local fields or spin–orbit coupling. The free electrons' damping isn't calculated, but taken as 0.1 eV. The transitions between bands are smeared by 0.1 eV, and their lifetimes, which would smooth peaks and dips, are left out.", "A reflectance is a flat surface's at normal incidence, and the colour is that of its mirror reflection in daylight. They and ε are means over polarisations. The film is free-standing and has that mean ε, and the sunlight is AM1.5G. The sphere is far smaller than the wavelength, and a value for a range is a mean over photon energy.", "r²SCAN puts the filled d bands of Cu too high, so any transitions from them begin too low, in a true metal by some tenths of an eV.", "The lowest plasmon is taken as the first energy at which ε₁ rises through zero with an ε₂ under 2, or under 5 if that zero is sharp. The strongest peak of energy loss can lie far higher. Over 8 eV ε₁ often grazes zero, so the plasmon can be many eV wide, and another zero could have counted. Its energy hasn't been tested against measurement."], "structure": {"cell": {"a": 9.984, "b": 3.98, "c": 14.917, "beta": 106.38}, "sites": [["Y", "4i", 0.0362, 0, 0.3901], ["Y", "4i", 0.1073, 0, 0.9238], ["Y", "4i", 0.2479, 0, 0.2389], ["Ir", "4i", 0.2637, 0, 0.6246], ["Cu", "4i", 0.3625, 0, 0.4657], ["Cu", "4i", 0.3999, 0, 0.9243], ["Cu", "4i", 0.4668, 0, 0.7735]], "relaxed_in": "r²SCAN", "starting_structure": "a calculated one from the Alexandria database"}, "values": {"unscreened_plasma_energy_of_free_electrons_eV": 3.08, "least_unscreened_plasma_energy_over_polarisations_eV": 2.45, "polarisation_of_plasmon_and_onset": "in the direction in which the crystal conducts best", "lowest_plasmon_eV": 12.93, "interband_onset_eV": null, "reflectance_percent": {"450 nm": 49, "550 nm": 54, "633 nm": 57, "650 nm": 57}, "permittivity_at_633_nm": {"ε1": -3.9, "ε2": 18}, "interband_ε2": {"0.5 eV": 75, "0.75 eV": 46, "1 eV": 33, "1.25 eV": 25, "1.5 eV": 22, "2 eV": 17, "3 eV": 11, "5 eV": 6.0}, "plasmonic_quality_−ε1/ε2_at_633_nm": 0.22, "colour_CIELAB": {"L*": 79, "a*": 0, "b*": 5, "C*": 5}, "sunlight_absorbed_by_an_opaque_piece_percent": 41, "daylight_through_a_10_nm_film_percent": 28, "width_of_hyperbolic_range_eV": 0.0, "absorption_of_a_small_sphere_in_water_um2_per_um3": {"400 to 700 nm": 19, "700 to 1350 nm": 5.9}, "mean_interband_ε2_from_800_to_2500_nm": 37}, "ground_state": {"method": "r²SCAN", "program": "dft", "energy_above_hull_meV_per_atom": 81, "magnetic_order": "none"}, "notes_on_the_results": {"notes": ["The free electrons' plasma energy is 3.08 eV (3.8 along b, 2.8 at 6° from c and 2.4 nearly perpendicular to the bc plane). The plasmon is given for light polarised in the direction in which the crystal conducts best. With the transitions between bands, the lowest plasmon lies at 12.93 eV, where that polarisation's ε₁ rises through zero and ε₂, with the free electrons' part, is 0.84.", "For light polarised in the direction in which the crystal conducts best, the ε₂ of the transitions between bands is already over 1 at 0.3 eV, the lowest energy that is looked at, so no onset is given. A clear window, in which it stays under 1 just above the plasmon, is looked for only where the plasmon lies under 5 eV.", "At 633 nm, depending on the polarisation, the reflectance runs from 52 to 60%, a contrast of 8 points.", "The absorption of a small sphere of it in water has no strong, clear peak between 0.5 and 5 eV, but rises to 85 μm² per μm³ by 5 eV. The sphere's plasmon needs ε₁ near −3.5 and a small ε₂.", "From 6.01 eV to 6.64 eV, ε₁ is negative for one polarisation and positive for another, and that is the widest of several such stretches. But to count as hyperbolic it has to be larger in size than ε₂ in both, and no such range is 0.05 eV wide. Within that stretch it comes nearest at 6.28 eV, where ε is −2.0 + 4.1i along b and 0.71 + 4.1i nearly perpendicular to the ab plane."]}, "run_times": {"this_property": ["r²SCAN single point with independent-particle optics (14 atoms, 225 k-points, 232 bands, k·p interpolation between the k-points): 44 s on 16 vCPUs (AMD EPYC)."]}}